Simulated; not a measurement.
{"formula": "GaAlAs2", "space_group": "P-4m2", "property": "a dopant's or impurity's charge states, levels and formation energy", "of": {"defect": "Nb on Al's site"}, "series": ["Guests on Al's site in GaAlAs2 (P-4m2)", "Nb on Al's site in different crystals"], "results": {"r²SCAN": {"method": {"name": "r²SCAN supercell at one k-point, searched from several starting structures in PBEsol, corrected for its size, and set against HSE06's band edges, with the energies of the states that are stable or nearly so from a larger supercell of 96 atoms at four k-points", "program": "VASP 6.6.1 for the supercells and the alignment of the band edges, and our DFT code for the host's permittivities, gap in HSE06 and competing phases, with our own scripts for the search, the relaxations and the size correction", "known_error": "As it's run here, against 33 measured levels of 4d and 5d metals on a site (21 in Si or Ge), this method was 0.18 eV off on average, or 14% of the gap (35% at worst), and mostly too high, where guessing mid-gap is 26% off. Any that it didn't find in the gap (5) count as at its edge. That passed our mark. The tests of the method as it's run here weren't blind: the calculation, and our rules for which values count, were refined after results on those cases had been seen, though nothing was fitted to them. Formation energies were checked only for 8 interstitial 3d metals in Si, and were 0.43 eV (16%) from measured ones on average, and mostly too low.", "formation_energies": "They are VASP's, all shifted by under 0.01 eV, which is our DFT code's difference from it on single points at a charge of 0, each with its own elements. That is because VASP's PAW files here are lighter."}, "values": {"host_band_gap_in_HSE06_eV": 1.85, "stable_charges": [2, 1, 0], "transition_levels": [{"charges": "+2/+1", "above_valence_band_eV": 0.12, "below_conduction_band_eV": 1.73}, {"charges": "+1/0", "above_valence_band_eV": 0.58, "below_conduction_band_eV": 1.27}], "formation_energy_with_fermi_level_at_valence_band_top_eV": {"+2": 1.69, "+1": 1.81, "0": 2.38, "-1": 4.4, "-2": 6.86}, "formation_energy_with_fermi_level_in_mid_gap_eV": 2.38, "growth_for_these_energies": {"favours_the_defect": "most", "chemical_potentials_from_elements_at_0_K_eV": {"Nb": -0.86, "Al": -0.52}, "in_equilibrium_with": ["solid AlAs from the Materials Project", "solid NbAs from the Materials Project"]}, "unpaired_electrons": {"+2": 0, "+1": 1, "0": 2}, "capture_of_a_carrier": {"check_of_the_relaxation_energy": {"method": "r²SCAN in VASP, on its own structures, corrected for each cell's size", "in_the_first_supercell_at_one_k_point_eV": 0.1, "in_96_atoms_with_four_k_points_eV": 0.11}, "charge_before": 1, "captures": "electron", "zero_phonon_line_eV": 1.27, "relaxation_energy_eV": 0.1, "mean_phonon_energy_meV": null, "huang_rhys_factor": null, "classical_barrier_to_nonradiative_capture_eV": null, "emission_peak_if_radiative_eV": 1.16, "emission_width_at_300_K_eV": 0.17}}, "bader_charges": {"method": "Bader's partition of r²SCAN's density in our DFT code, on VASP's structures and spins, in units of e. They are usually much smaller than formal charges.", "by_the_cell's_charge": {"+2": {"guest": 1.47, "atom_that_it_replaces": 2.11, "nearest_neighbours": [{"element": "As", "count": 4, "mean_charge": -1.13, "in_the_perfect_crystal": -1.45}]}, "+1": {"guest": 1.37, "atom_that_it_replaces": 2.11, "nearest_neighbours": [{"element": "As", "count": 4, "mean_charge": -1.17, "in_the_perfect_crystal": -1.45}]}, "0": {"guest": 1.23, "atom_that_it_replaces": 2.11, "nearest_neighbours": [{"element": "As", "count": 4, "mean_charge": -1.22, "in_the_perfect_crystal": -1.45}]}}}, "second_code": {"method": "Our DFT code repeated the stable states in r²SCAN as single points on VASP's structures and spins, with its own PAW files and its own energies of the elements. It then searched each for a lower electronic state, with the spin free and the atoms held. The structures, the band edges, any change in a larger supercell and any hydrogen-like estimate are taken from the first calculation, so those aren't checked.", "levels_above_valence_band": {"(+2/+1)": {"VASP_eV": 0.12, "dft_eV": 0.12, "difference_as_percent_of_the_gap": 0.0}, "(+1/0)": {"VASP_eV": 0.58, "dft_eV": 0.58, "difference_as_percent_of_the_gap": -0.1}}, "formation_energy_from_the_elements_in_mid_gap": {"VASP_eV": 2.05, "dft_eV": 2.05, "difference_as_percent": 0.1}, "search_by_charge": {"+2": "It found no state more than 0.05 eV lower.", "+1": "It found no state more than 0.05 eV lower.", "0": "It found no state more than 0.05 eV lower."}}, "g0w0": {"method": "Our DFT code ran G₀W₀ from r²SCAN, without spin–orbit coupling, on the host's own cell, with a k-mesh of 4×4×3, and on the defect's closed shells, with the supercell's 48 sites and one k-point. A closed shell's quasiparticle gives the level with the atoms held, and our own code corrects that for the cell's size, taking its charge as a point. VASP's energy of the relaxation that follows is added where an electron leaves, and subtracted where one arrives. A level that takes several electrons at once is the mean of its steps. These levels weren't converged in the cell's size or checked against measurements, and a d or f level can depend strongly on the functional from which G₀W₀ starts.", "host's_gap_eV": 2.04, "levels": {"(+2/+1)": {"r²SCAN's_level_as_percent_of_HSE06's_gap": 6, "G₀W₀'s_level_above_its_valence_band_eV": 0.27, "as_percent_of_its_gap": 13, "steps": [{"from_charge": 2, "to_charge": 1, "G₀W₀'s_level_with_the_atoms_held_eV": 0.38, "r²SCAN's_relaxation_energy_eV": 0.1, "change_in_a_larger_supercell_eV": -0.01}]}}}}, "HSE06": {"method": {"name": "HSE06 supercell at one k-point, with the atoms relaxed from where r²SCAN left them after a search in PBEsol, and corrected for its size, with r²SCAN's changes of energy in a larger supercell of 96 atoms at four k-points", "program": "Our DFT code, after the semilocal runs in VASP 6.6.1, with our own scripts for the search, the relaxations and the size correction", "known_error": "As it's run here, against 33 measured levels of 4d and 5d metals on a site (21 in Si or Ge), this method was 0.12 eV off on average, or 10% of the gap (32% at worst), and mostly too high, where guessing mid-gap is 26% off. Any that it didn't find in the gap (6) count as at its edge. That passed our mark. The tests of the method as it's run here weren't blind: the calculation, and our rules for which values count, were refined after results on those cases had been seen, though nothing was fitted to them."}, "values": {"host_band_gap_eV": 1.85, "stable_charges": [2, 1, 0], "transition_levels": [{"charges": "+2/+1", "above_valence_band_eV": 0.0, "below_conduction_band_eV": 1.85}, {"charges": "+1/0", "above_valence_band_eV": 0.52, "below_conduction_band_eV": 1.33}], "capture_of_a_carrier": {"check_of_the_relaxation_energy": {"method": "r²SCAN in VASP, on its own structures, corrected for each cell's size", "in_the_first_supercell_at_one_k_point_eV": 0.1, "in_96_atoms_with_four_k_points_eV": 0.11}, "charge_before": 1, "captures": "electron", "zero_phonon_line_eV": 1.33, "relaxation_energy_eV": 0.12, "mean_phonon_energy_meV": 31, "huang_rhys_factor": 4.0, "classical_barrier_to_nonradiative_capture_eV": 2.95, "emission_peak_if_radiative_eV": 1.2, "emission_width_at_300_K_eV": 0.2}}}, "DD-RSH-CAM": {"method": {"name": "DD-RSH-CAM supercell at one k-point, with the atoms relaxed from where r²SCAN left them after a search in PBEsol, and corrected for its size, with r²SCAN's changes of energy in a larger supercell of 96 atoms at four k-points", "program": "Our DFT code, after the semilocal runs in VASP 6.6.1, with our own scripts for the search, the relaxations and the size correction", "known_error": "As it's run here, against 31 measured levels of 4d and 5d metals on a site (21 in Si or Ge), this method was 0.17 eV off on average, or 13% of the gap (32% at worst), and mostly too high, where guessing mid-gap is 25% off. Any that it didn't find in the gap (6) count as at its edge. That passed our mark. It gave no value for 2 more. The tests of the method as it's run here weren't blind: the calculation, and our rules for which values count, were refined after results on those cases had been seen, though nothing was fitted to them."}, "values": {"host_band_gap_eV": 2.01, "stable_charges": [2, 1, 0], "transition_levels": [{"charges": "+2/+1", "above_valence_band_eV": 0.04, "below_conduction_band_eV": 1.97}, {"charges": "+1/0", "above_valence_band_eV": 0.51, "below_conduction_band_eV": 1.5}], "capture_of_a_carrier": {"check_of_the_relaxation_energy": {"method": "r²SCAN in VASP, on its own structures, corrected for each cell's size", "in_the_first_supercell_at_one_k_point_eV": 0.1, "in_96_atoms_with_four_k_points_eV": 0.11}, "charge_before": 1, "captures": "electron", "zero_phonon_line_eV": 1.5, "relaxation_energy_eV": 0.13, "mean_phonon_energy_meV": 31, "huang_rhys_factor": 4.1, "classical_barrier_to_nonradiative_capture_eV": 3.72, "emission_peak_if_radiative_eV": 1.37, "emission_width_at_300_K_eV": 0.2}}}}, "agreement": "The functionals r²SCAN, HSE06 and DD-RSH-CAM agree that this defect can turn positive (a donor level), and that it is stable at a charge of +2, +1 and 0. A level counts here however deep it is, and needn't dope the crystal. Of the levels that can be compared, (+2/+1) differs most: r²SCAN, HSE06 and DD-RSH-CAM put it 6%, 0% and 2% of the way up their gaps, and differ by 6% of the gap. These results aren't independent: the hybrids start from r²SCAN's structures and spins, or from each other's, and try no other charge, and r²SCAN takes HSE06's band edges.", "formation_energy_from_the_elements_in_mid_gap": {"about": "The guest comes from its element at 0 K, and any atom that it replaces returns to its own, so no compound limits their chemical potentials. The Fermi level is in the middle of HSE06's gap, and each method has its own lowest charge there. The elements have r²SCAN's structures and magnetic orders in each method, but for weak moments and moves worth under 0.05 eV, and any change that r²SCAN found in a larger supercell is added in each. Unless it's noted otherwise, the r²SCAN and rev-vdW-DF2 values are VASP's, shifted by our DFT code's difference from it on single points in r²SCAN. The HSE06 value comes from the same code and supercells as its levels, with no dispersion forces. The rev-vdW-DF2 value comes from single points in VASP on r²SCAN's structures and spins, at each charge within 0.5 eV of the lowest in r²SCAN. HSE06's and rev-vdW-DF2's formation energies haven't been checked against measurements. HSE06's value rests on elemental Nb, and a hybrid is poorly suited to a metal with partly filled d bands.", "r²SCAN": {"program": "VASP, shifted towards our DFT code", "charge": 0, "energy_eV": 2.05}, "HSE06": {"program": "our DFT code", "charge": 0, "energy_eV": 2.08, "by_charge_with_fermi_level_at_valence_band_top_eV": {"+2": 1.56, "+1": 1.56, "0": 2.08}}, "rev-vdW-DF2": {"program": "VASP, shifted towards our DFT code", "charge": 0, "energy_eV": 2.5}, "agreement": {"on_the_sign": "they agree", "spread_eV": 0.45, "spread_as_percent_of_the_mean_size": 20}}, "explaining_quantities": {"about": "These are for the first supercell, and the charges that came out stable, except those whose energy is only an estimate. Each functional relaxes from the last one's structure, and stops once it's predicted to gain under 8 meV more (16 in r²SCAN, after its first step), so distances may be a few hundredths of an Å off its own minimum, or still the last one's. One k-point can split bonds that should be equal, by as much as 6% for a soft centre in a narrow gap, and so a splitting of that size doesn't show a real distortion. A guest's move off its site may be false too. Orbitals are Kohn–Sham ones at the supercell's one k-point, which misses the band edges, and count from that functional's own valence-band top with no correction for the cell's charge, so they aren't transition levels. The nearest atoms needn't all be bonded.", "host_band_edges_on_r²SCAN's_structure_with_the_mean_potentials_aligned": {"r²SCAN": {"valence_band_top_eV": 0.0, "conduction_band_bottom_eV": 1.45}, "HSE06": {"valence_band_top_eV": -0.2, "conduction_band_bottom_eV": 1.65}}, "host_static_permittivity_in_r²SCAN_principal_values": [11.8, 11.8, 11.8], "r²SCAN": {"moments_and_shares": "within VASP's atomic spheres", "nearest_atoms_of_the_replaced_atom_Å": {"As": [2.45, 2.45, 2.46, 2.45]}, "by_charge": {"+2": {"nearest_atoms_Å": {"As": [2.49, 2.5, 2.5, 2.5]}, "guest_off_its_site_Å": 0.03, "largest_move_of_a_host_atom_Å": 0.09, "the_cell's_moment_μB": 0, "highest_filled_orbital": {"eV": -0.35, "percent_on_the_guest": 4}, "lowest_empty_orbital": {"eV": 0.51, "percent_on_the_guest": 67}}, "+1": {"nearest_atoms_Å": {"As": [2.53, 2.53, 2.53, 2.53]}, "guest_off_its_site_Å": 0.03, "largest_move_of_a_host_atom_Å": 0.1, "the_cell's_moment_μB": 1, "moment_on_the_guest_μB": 0.71, "highest_filled_orbital": {"eV": 0.16, "percent_on_the_guest": 62}, "lowest_empty_orbital": {"eV": 0.63, "percent_on_the_guest": 74}}, "0": {"nearest_atoms_Å": {"As": [2.55, 2.55, 2.55, 2.55]}, "guest_off_its_site_Å": 0.02, "largest_move_of_a_host_atom_Å": 0.12, "the_cell's_moment_μB": 2, "moment_on_the_guest_μB": 1.32, "highest_filled_orbital": {"eV": 0.45, "percent_on_the_guest": 73}, "lowest_empty_orbital": {"eV": 1.81, "percent_on_the_guest": 47}}}}, "HSE06": {"moments_and_shares": "Hirshfeld's and Voronoi's, in our DFT code", "nearest_atoms_of_the_replaced_atom_Å": {"As": [2.45, 2.45, 2.46, 2.45]}, "by_charge": {"+2": {"nearest_atoms_Å": {"As": [2.46, 2.46, 2.47, 2.47]}, "guest_off_its_site_Å": 0.03, "largest_move_of_a_host_atom_Å": 0.08, "the_cell's_moment_μB": 0, "highest_filled_orbital": {"eV": -0.4, "percent_on_the_guest": 3}, "lowest_empty_orbital": {"eV": 0.93, "percent_on_the_guest": 50}}, "+1": {"nearest_atoms_Å": {"As": [2.5, 2.5, 2.5, 2.5]}, "guest_off_its_site_Å": 0.03, "largest_move_of_a_host_atom_Å": 0.08, "the_cell's_moment_μB": 1, "moment_on_the_guest_μB": 0.81, "highest_filled_orbital": {"eV": -0.03, "percent_on_the_guest": 41}, "lowest_empty_orbital": {"eV": 1.12, "percent_on_the_guest": 56}}, "0": {"nearest_atoms_Å": {"As": [2.53, 2.53, 2.53, 2.53]}, "guest_off_its_site_Å": 0.02, "largest_move_of_a_host_atom_Å": 0.1, "the_cell's_moment_μB": 2, "moment_on_the_guest_μB": 1.54, "highest_filled_orbital": {"eV": 0.25, "percent_on_the_guest": 52}, "lowest_empty_orbital": {"eV": 2.17, "percent_on_the_guest": 29}}}}, "DD-RSH-CAM": {"moments_and_shares": "Hirshfeld's and Voronoi's, in our DFT code", "nearest_atoms_of_the_replaced_atom_Å": {"As": [2.45, 2.45, 2.45, 2.45]}, "by_charge": {"+2": {"nearest_atoms_Å": {"As": [2.46, 2.46, 2.47, 2.47]}, "guest_off_its_site_Å": 0.03, "largest_move_of_a_host_atom_Å": 0.08, "the_cell's_moment_μB": 0, "highest_filled_orbital": {"eV": -0.39, "percent_on_the_guest": 3}, "lowest_empty_orbital": {"eV": 1.07, "percent_on_the_guest": 49}}, "+1": {"nearest_atoms_Å": {"As": [2.5, 2.5, 2.5, 2.5]}, "guest_off_its_site_Å": 0.03, "largest_move_of_a_host_atom_Å": 0.08, "the_cell's_moment_μB": 1, "moment_on_the_guest_μB": 0.83, "highest_filled_orbital": {"eV": -0.09, "percent_on_the_guest": 37}, "lowest_empty_orbital": {"eV": 1.21, "percent_on_the_guest": 54}}, "0": {"nearest_atoms_Å": {"As": [2.53, 2.53, 2.53, 2.53]}, "guest_off_its_site_Å": 0.02, "largest_move_of_a_host_atom_Å": 0.1, "the_cell's_moment_μB": 2, "moment_on_the_guest_μB": 1.56, "highest_filled_orbital": {"eV": 0.14, "percent_on_the_guest": 47}, "lowest_empty_orbital": {"eV": 2.26, "percent_on_the_guest": 28}}}}}, "structure": {"host": {"relaxed_in": "r²SCAN", "relaxed_by": "our DFT code", "cell": {"a": 4.014, "c": 5.669}, "sites": [["Ga", "1a", 0, 0, 0], ["Al", "1c", 0.5, 0.5, 0.5], ["As", "2g", 0, 0.5, 0.2507]], "starting_structure": "an ordered model of a disordered alloy, made by putting other elements into a structure from the Materials Project or the Crystallography Open Database and relaxing it with the learned potential PET-OMat"}, "defect_in_r²SCAN": {"supercell_vectors_Å": [[-4.014, -8.028, -5.669], [4.014, -8.028, 5.669], [-8.028, 4.014, 5.669]], "the_16_nearest_atoms_from_the_guest_by_charge_Å": {"+2": [["As", 2.01, -0.02, -1.46], ["As", -2.04, -0.01, -1.45], ["As", 0.0, -2.06, 1.41], ["As", 0.0, 2.06, 1.42], ["Al", 4.04, -0.03, 0.02], ["Ga", -2.07, 1.99, 2.85], ["Ga", 2.08, 1.99, 2.85], ["Al", 0.02, 4.05, -0.07], ["Al", -4.06, -0.02, 0.01], ["Ga", 2.07, -2.02, 2.85], ["Al", 0.01, -4.07, -0.07], ["Ga", -2.08, -2.02, 2.86], ["Ga", -1.99, 2.06, -2.9], ["Ga", 2.0, 2.06, -2.9], ["Ga", -1.99, -2.08, -2.9], ["Ga", 2.0, -2.1, -2.9]], "+1": [["As", 2.02, -0.03, -1.51], ["As", -2.04, 0.0, -1.49], ["As", 0.0, -2.07, 1.46], ["As", -0.01, 2.06, 1.46], ["Al", 4.0, -0.01, 0.0], ["Al", 0.01, 4.03, -0.05], ["Al", -4.04, -0.02, -0.01], ["Al", 0.0, -4.04, -0.05], ["Ga", 2.05, 2.02, 2.85], ["Ga", -2.07, 2.01, 2.85], ["Ga", 2.05, -2.03, 2.85], ["Ga", -2.06, -2.02, 2.85], ["Ga", 2.01, 2.04, -2.9], ["Ga", -2.01, 2.05, -2.9], ["Ga", -2.01, -2.06, -2.89], ["Ga", 2.0, -2.08, -2.91]], "0": [["As", 0.01, 2.09, 1.46], ["As", -2.07, -0.01, -1.49], ["As", 0.01, -2.09, 1.46], ["As", 2.08, -0.01, -1.49], ["Al", 0.01, 4.03, -0.03], ["Al", 4.03, 0.0, -0.01], ["Ga", -2.02, 2.02, 2.85], ["Al", 0.01, -4.03, -0.03], ["Al", -4.04, -0.01, -0.03], ["Ga", 2.04, 2.03, 2.85], ["Ga", -2.02, -2.03, 2.85], ["Ga", 2.03, -2.03, 2.85], ["Ga", -2.02, 2.02, -2.88], ["Ga", 2.03, 2.01, -2.89], ["Ga", -2.02, -2.03, -2.88], ["Ga", 2.02, -2.03, -2.88]]}}}, "notes": {"on all the methods": ["Charges from +2 to −4 were calculated, in a supercell of 48 atoms whose images lie 10.6 Å apart. There, at one mean-value k-point, away from Γ, VASP relaxed 51 defect structures with PBEsol, and then, with r²SCAN, the best at each charge that the defect held. A relaxation stops, often at its first step in the second functional, once it is predicted to gain under 4 meV more in the first or 8 meV in the second (16 after its first step), and that gain is counted. One that runs out of steps may have up to 50 meV left. The size correction (after Kumagai and Oba) uses a static permittivity of 11.8. Of the structures in PBEsol, 16 began from random distortions, at charges of +2, +1, 0 and −1. Where PBEsol left other forms near the best there, the lowest few were relaxed in r²SCAN too. Last, two in PBEsol began from the best structure of a nearby charge. That stage found no clearly lower state that is counted.", "Only the nearest neighbours are listed, so longer bonds may be left out.", "Every value leaves out spin–orbit coupling, which in r²SCAN narrows the host's gap by 0.10 eV (7%).", "The host was relaxed with its symmetry kept. On a coarser k-mesh that both codes took, VASP's gap with the supercell's PAW files differs from our DFT code's in HSE06 by −0.003 eV (−0.2%), and in DD-RSH-CAM by −0.003 eV (−0.2%).", "DD-RSH-CAM's share of exact exchange comes from the electronic permittivity in r²SCAN, and wasn't made self-consistent. Fitted to the screening in the random-phase approximation on r²SCAN's bands, its inverse range is 1.20 Å⁻¹.", "The search can still miss a lower structure. In 91 settled defects of a random sample, twelve further random starting structures at each charge that they held lowered the least energy at some Fermi level by over 0.1 eV in 11, in r²SCAN's first supercell. The median of those falls was 0.4 eV (17% of the gap), and the largest 1.9 eV. Counting unstable charges too, 27 of 424 states fell by over 0.1 eV. This record's values include no such further random structures.", "To scale any error here, 0.1 eV is 5.4% of this crystal's gap in HSE06. The tests and other runs of ours that the methods' notes cite mostly used earlier builds of the programs."], "on r²SCAN": ["Aligned by the mean electrostatic potential, HSE06's valence-band top lies 0.20 eV below r²SCAN's, and its conduction-band bottom 0.19 eV above r²SCAN's, whose gap is 1.45 eV with the supercell's settings. Unless it is said below, a deep level stays put while those edges move, so its depth changes by that edge's shift.", "With r²SCAN, VASP also relaxed the states that are stable or nearly so in a larger supercell, of 96 atoms whose images lie 13.9 Å apart, and corrected them likewise. That changed their energies by +0.09 eV at +2, +0.07 eV at +1, +0.08 eV at 0 and +0.06 eV at −1. In that cell they and the perfect crystal were last relaxed with four k-points in place of one, which by itself changed their energies by up to 0.13 eV. The results include those changes, while the structures and the relaxation that follows a capture are the first cell's. Any other charge takes the change of the nearest one that was repeated. Counting from the valence-band top, the first cell alone gave (+2/+1) at 0.13 eV; (+1/0) at 0.57 eV.", "No negative state was found to be stable in the gap (though the crossing (0/−1) lies only 0.17 eV inside the conduction band).", "At a charge of +2, it has 4 As at 2.50 Å, where Al had 4 As at 2.45 Å. At a charge of +1, with one unpaired electron and 80% of the atoms' spin on one Nb, it has 4 As at 2.53 Å, where Al had 4 As at 2.45 Å. At a charge of 0, with two unpaired electrons and 82% of the atoms' spin on one Nb, it has 4 As at 2.55 Å, where Al had 4 As at 2.45 Å.", "These energies put the crystal 4 meV per atom above its competing phases of other formulas, which is within the functional's error, so it is taken as level with them, which narrows the chemical potentials' range or fixes them.", "At a charge of +1 the defect can capture an electron from the conduction-band bottom, which frees 1.27 eV. The atoms then move, by 1.2 amu^½ Å in mass-weighted distance, and give 0.10 eV to phonons, so the emission peaks at 1.16 eV. Of that relaxation, 0.03 eV is the correction for the cell's size, mostly for the ions' polarisation beyond it. The motion and its forces are only those within the cell. They relax too little within the cell for the phonons' energy to be told from noise, but by a classical estimate the band is 0.17 eV wide at half its height at 300 K. As it came, that energy is 32 meV, for a Huang–Rhys factor of 3.3, which is only for information. The two states' parabolas cross 3.2 eV up, which is the classical barrier to capture without light. Any error in HSE06's gap passes into these energies. This isn't the light of a transition within Nb's own d or f shells, which wasn't calculated. With so little relaxation the barrier can't be told from noise either. In our tests of an earlier version of this method in GaN, emission peaks were 0.15 to 0.9 eV too low, or 4 to 26% of its gap.", "Where Nb has a partly filled d or f shell, its levels are less sure, since r²SCAN misplaces such a shell. That near the valence-band top, and at so high a charge, (+2/+1) may not lie in the gap at all, given the error of the correction for the cell's size.", "With the Fermi level at the valence-band top, the formation energy is 9.19 eV at a charge of −3 and 11.68 eV at −4. By these runs those charges are never stable, and in a larger cell the defect may not keep them.", "The level (+2/+1) lies inside r²SCAN's own valence band, and would leave the gap if it moved with that edge to HSE06's.", "The chemical potentials rest on energies at 0 K in r²SCAN, by our DFT code, of the elements, the host and any competing phases, each relaxed within its symmetry and searched for lower magnetic states in small cells. Those phases were picked from lists of known and predicted crystals by earlier calculations and learned potentials' estimates, so one may have been missed. Unmeasured cells that seem to be only the host with a little of the guest weren't counted.", "The formation energy depends only on the difference between the two chemical potentials, and other pairs may give the same."], "on HSE06": ["Our DFT code then relaxed the perfect cell and eight of the defect's structures in HSE06, on the same lattice. The perfect cell's atoms hardly moved. The valence-band top and the gap of 1.85 eV are HSE06's by our DFT code for the crystal's own cell, whose atoms were relaxed likewise, but on a k-mesh and with its symmetry kept. That hardly changed the gap.", "At each structure's end our DFT code searched for a lower electronic state, with the net spin free. The atoms were held in that search, so it can miss a state that is lower only once they have moved. For the states that count it found none more than 0.03 eV lower.", "With r²SCAN, VASP also relaxed the states that are stable or nearly so in a larger supercell, of 96 atoms whose images lie 13.9 Å apart, and corrected them likewise. That changed their energies by +0.09 eV at +2, +0.07 eV at +1, +0.08 eV at 0 and +0.06 eV at −1. In that cell they and the perfect crystal were last relaxed with four k-points in place of one, which by itself changed their energies by up to 0.13 eV. HSE06 wasn't run in that cell, and its energies at those charges are given the same changes. Any other charge takes the change of the nearest one that was repeated.", "As the Fermi level rises through the gap, the defect's charge goes from +2 to +1, then 0. (+2/+1) lies 0.00 eV above the valence-band top and 1.85 eV below the conduction-band bottom. (+1/0) lies 0.52 eV above the valence-band top and 1.33 eV below the conduction-band bottom. No negative state was found to be stable in the gap (though the crossing (0/−1) lies only 0.16 eV inside the conduction band).", "Counting from the valence-band top, the study from r²SCAN's energies, in the same gap, has (+2/+1) at 0.12 eV; (+1/0) at 0.58 eV.", "At a charge of +2, it has 4 As at 2.47 Å, where Al had 4 As at 2.45 Å. At a charge of +1, with one unpaired electron and 81% of the atoms' spin on one Nb, it has 4 As at 2.50 Å, where Al had 4 As at 2.45 Å. At a charge of 0, with two unpaired electrons and 77% of the atoms' spin on one Nb, it has 4 As at 2.53 Å, where Al had 4 As at 2.45 Å.", "The defect's own relaxation in HSE06 gained 0.01 eV at +2, 0.01 eV at +1, 0.00 eV at 0, 0.01 eV at −1, 0.01 eV at −2, 0.01 eV at −3 and 0.01 eV at −4.", "At a charge of +1 the defect can capture an electron from the conduction-band bottom, which frees 1.33 eV. The atoms then move, by 1.3 amu^½ Å in mass-weighted distance, and give 0.12 eV to phonons, so the emission peaks at 1.20 eV. Of that relaxation, 0.03 eV is the correction for the cell's size, mostly for the ions' polarisation beyond it. The motion and its forces are only those within the cell. By the forces that set off that motion, the phonons' mean energy is 31 meV, and so the Huang–Rhys factor is 4.0. That makes the band 0.15 eV wide at half its height in the cold, and 0.20 eV at 300 K. The two states' parabolas cross 2.9 eV up, which is the classical barrier to capture without light. Any error in HSE06's gap passes into these energies. Stiff modes rule the phonons' mean energy, so the Huang–Rhys factor is a lower bound. This isn't the light of a transition within Nb's own d or f shells, which wasn't calculated. This hybrid's light, as it's calculated here, wasn't checked against measurement.", "Where Nb has a partly filled d or f shell, its levels are less sure, since its starting structures and spins come from semilocal functionals, and a hybrid too can misplace such a shell. That near the valence-band top, and at so high a charge, (+2/+1) may not lie in the gap at all, given the error of the correction for the cell's size."], "on DD-RSH-CAM": ["Our DFT code then relaxed the perfect cell and eight of the defect's structures in DD-RSH-CAM, on the same lattice. The perfect cell's atoms moved by up to 0.01 Å, which gained 0.01 eV, and the defect's structures were given the same moves beforehand. The valence-band top and the gap of 2.01 eV are DD-RSH-CAM's by our DFT code for the crystal's own cell, whose atoms were relaxed likewise, but on a k-mesh and with its symmetry kept. That narrowed the gap by 0.01 eV. DD-RSH-CAM's share of exact exchange falls from 100% at short range to 10% at long range, which is the inverse of the crystal's electronic permittivity, and is half way between at 0.4 Å.", "At each structure's end our DFT code searched for a lower electronic state, with the net spin free. The atoms were held in that search, so it can miss a state that is lower only once they have moved. For the states that count it found none more than 0.03 eV lower.", "With r²SCAN, VASP also relaxed the states that are stable or nearly so in a larger supercell, of 96 atoms whose images lie 13.9 Å apart, and corrected them likewise. That changed their energies by +0.09 eV at +2, +0.07 eV at +1, +0.08 eV at 0 and +0.06 eV at −1. In that cell they and the perfect crystal were last relaxed with four k-points in place of one, which by itself changed their energies by up to 0.13 eV. DD-RSH-CAM wasn't run in that cell, and its energies at those charges are given the same changes. Any other charge takes the change of the nearest one that was repeated.", "As the Fermi level rises through the gap, the defect's charge goes from +2 to +1, then 0. (+2/+1) lies 0.04 eV above the valence-band top and 1.97 eV below the conduction-band bottom. (+1/0) lies 0.51 eV above the valence-band top and 1.50 eV below the conduction-band bottom. No negative state was found to be stable in the gap (though the crossing (0/−1) lies only 0.04 eV inside the conduction band).", "Counting from the valence-band top, the study from r²SCAN's energies, in HSE06's gap of 1.8 eV, has (+2/+1) at 0.12 eV; (+1/0) at 0.58 eV. That puts (+2/+1) 1.73 eV and (+1/0) 1.27 eV below HSE06's conduction-band bottom.", "At a charge of +2, it has 4 As at 2.46 Å, where Al had 4 As at 2.45 Å. At a charge of +1, with one unpaired electron and 82% of the atoms' spin on one Nb, it has 4 As at 2.50 Å, where Al had 4 As at 2.45 Å. At a charge of 0, with two unpaired electrons and 78% of the atoms' spin on one Nb, it has 4 As at 2.53 Å, where Al had 4 As at 2.45 Å.", "The defect's own relaxation in DD-RSH-CAM gained 0.01 eV at +2, 0.01 eV at +1, 0.01 eV at 0, 0.01 eV at −1, 0.01 eV at −2, 0.02 eV at −3 and 0.03 eV at −4.", "At a charge of +1 the defect can capture an electron from the conduction-band bottom, which frees 1.50 eV. The atoms then move, by 1.3 amu^½ Å in mass-weighted distance, and give 0.13 eV to phonons, so the emission peaks at 1.37 eV. Of that relaxation, 0.03 eV is the correction for the cell's size, mostly for the ions' polarisation beyond it. The motion and its forces are only those within the cell. By the forces that set off that motion, the phonons' mean energy is 31 meV, and so the Huang–Rhys factor is 4.1. That makes the band 0.15 eV wide at half its height in the cold, and 0.20 eV at 300 K. The two states' parabolas cross 3.7 eV up, which is the classical barrier to capture without light. Any error in DD-RSH-CAM's gap passes into these energies. Stiff modes rule the phonons' mean energy, so the Huang–Rhys factor is a lower bound. This isn't the light of a transition within Nb's own d or f shells, which wasn't calculated. This hybrid's light, as it's calculated here, wasn't checked against measurement.", "Where Nb has a partly filled d or f shell, its levels are less sure, since its starting structures and spins come from semilocal functionals, and a hybrid too can misplace such a shell. That near the valence-band top, and at so high a charge, (+2/+1) may not lie in the gap at all, given the error of the correction for the cell's size."]}, "run_times": ["HSE06 single point, with a search for lower states, in our DFT code, 2 runs (48 atoms): 100 to 149 s each on 8 vCPUs (AMD EPYC).", "HSE06 relaxation, with a search for lower states, in our DFT code, 9 runs (48 atoms): 65 to 952 s each on 8 vCPUs (AMD EPYC, Intel Xeon).", "HSE06 band edges of the host in our DFT code (4 atoms): 5 s on 16 vCPUs (AMD EPYC).", "HSE06 relaxation of the host's own cell in our DFT code (4 atoms): 9 s on 8 vCPUs (AMD EPYC).", "HSE06 band edges of the host in our DFT code (4 atoms): 15 s on 8 vCPUs (Intel Xeon).", "DD-RSH-CAM single point, with a search for lower states, in our DFT code, 2 runs (48 atoms): 183 to 259 s each on 8 vCPUs (AMD EPYC).", "DD-RSH-CAM relaxation, with a search for lower states, in our DFT code, 9 runs (48 atoms): 120 to 1,570 s each on 8 vCPUs (AMD EPYC, Intel Xeon).", "DD-RSH-CAM band edges of the host in our DFT code (4 atoms): 6 s on 16 vCPUs (AMD EPYC).", "DD-RSH-CAM relaxation of the host's own cell in our DFT code (4 atoms): 11 s on 8 vCPUs (AMD EPYC).", "DD-RSH-CAM band edges of the host in our DFT code (4 atoms): 22 s on 8 vCPUs (Intel Xeon).", "HSE06 single point of a reference in our DFT code, 2 runs (1 atoms): 11 to 20 s each on 8 vCPUs (AMD EPYC).", "r²SCAN single point, with a search for lower states, in our DFT code, 4 runs (48 atoms): 27 to 69 s each on 8 vCPUs (AMD EPYC).", "r²SCAN single point of a reference in our DFT code, 2 runs (1 atoms): 2 to 4 s each on 8 vCPUs (AMD EPYC).", "G₀W₀ of the host in our DFT code (4 atoms): 7 s on 16 vCPUs (AMD EPYC).", "G₀W₀ of a doped supercell in our DFT code (48 atoms): 145 s on 16 vCPUs (Intel Xeon)."]}